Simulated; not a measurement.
{"formula": "MgZn7Se8", "space_group": "F-43m", "property": "vacancy", "of": {"defect": "Mg vacancy", "charge": 0}, "method": {"name": "r²SCAN supercell, relaxed in a fixed cell", "program": "dft", "known_error": "In 25 pure metals the vacancy's energy was 0.3 eV from the measured one on average and up to 1.1 eV off, and five vacancies other than O's in compounds with a gap were 0.2 to 1.1 eV too low; no alloy or metallic compound was checked, and of magnetic compounds only two oxides, whose O vacancies were 0.3 and 0.9 eV too high."}, "notes": ["It is in a supercell of 64 atoms that repeats every 11.4 Å.", "In the compound the chemical potential of Mg is at most its element's, and wherever it is lower, the vacancy costs less by as much.", "A hybrid might put the form with bonded anions lowest, since a functional without exact exchange favours holes that are spread out. HSE with 34.5% exact exchange and spin–orbit coupling puts the Te–Te pair of CdTe's Cd vacancy 0.52 eV under the tetrahedral form (Kavanagh et al., arXiv:2103.00984).", "Only the neutral defect was calculated, though in a crystal with a gap a charged one may cost less.", "The remaining notes are on the crystal's structure and ground state.", "The gap in r²SCAN is typically 20 to 30% too narrow, by our tests."], "caution": "Some of these results are doubtful; see the notes after them.", "structure": {"cell": {"a": 11.402}, "sites": [["Mg", "4a", 0, 0, 0], ["Zn", "4b", 0.5, 0.5, 0.5], ["Zn", "24g", 0, 0.25, 0.25], ["Se", "16e", 0.128, 0.128, 0.128], ["Se", "16e", 0.6251, 0.6251, 0.6251]], "relaxed_in": "r²SCAN", "starting_structure": "an ordered model of a disordered alloy, made by putting other elements into a structure from the Materials Project or the Crystallography Open Database and relaxing it with the learned potential PET-OMat"}, "values": {"formation_energy_with_its_atom_put_in_its_element_eV": 4.99, "the_same_with_no_atom_moved_eV": 5.24, "element_as": "hcp Mg (space group P6_3/mmc)", "change_of_net_moment_muB": null}, "ground_state": {"method": "r²SCAN", "program": "dft", "energy_above_hull_meV_per_atom": 9, "magnetic_order": "none"}, "notes_on_the_results": {"notes": ["The energy with no atom moved is rough, since it adds the gain by relaxing as found on the relaxation's coarser k-points.", "Relaxing moves the nearest atoms: 4 Se by 0.21 Å inwards.", "It has a moment of 1.40 μB. This cell's electrons don't divide between the spins in whole numbers, as a lone defect's would, so its moment is unsure. The crystal's gap in r²SCAN is 1.95 eV, and the vacancy leaves 2.0 empty states about 0.1 eV above the valence band.", "The final run's finer k-points raised the vacancy's energy by 0.12 eV, which is included. A learned potential (PET-OMat) gave DFT its first guess, and found no other low minimum by pushing the atoms around this vacancy. A further starting structure for DFT had a new bond between two of the vacancy's anions. That gave no clearly lower form. Also relaxed: the same site from a starting structure with bonded anions, 0.21 eV higher (its largest move is Se's 0.85 Å and its shortest new contact is Se–Se at 2.43 Å)."]}, "run_times": {"this_property": ["The learned potential PET-OMat, relaxations of a supercell with a vacancy (63 atoms, 1 defect position): 22 s on 16 vCPUs (Intel Xeon).", "r²SCAN relaxation in a fixed cell, 4 runs (4 k-points): from 20 s (63 atoms, 4 steps) to 42 s (63 atoms, spin-polarised, 3 steps) on 16 vCPUs (AMD EPYC), summing to 2.1 min.", "r²SCAN single point, 5 runs: from 7 s (16 atoms, 16 k-points) to 70 s (63 atoms, 4 k-points, spin-polarised) on 4 vCPUs (AMD EPYC), summing to 3.6 min.", "r²SCAN single point, 5 runs (63 atoms, spin-polarised): from 32 s (4 k-points) to 64 s (3×3×3 k-mesh) on 16 vCPUs (AMD EPYC), summing to 3.9 min.", "Together these used 1.9 vCPU-hours.", "Its runs, timed or not, include those on the perfect crystal, but not any shared ones behind its element's energy."]}}